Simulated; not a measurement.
{"formula": "PuP4O12", "space_group": "P-1", "property": "relaxed structure and formation energy", "method": {"name": "r²SCAN", "program": "dft", "known_error": "On compounds of Pa to Cm in our tests, with or without rVV10, it missed over 50 measured formation enthalpies by 0.07 to 0.08 eV per atom and 147 volumes by 2.2% on average."}, "notes": ["A learned potential took the relaxation's first steps, and DFT finished it. No distortion of lower symmetry was looked for, except any that an order of spins or orbitals brings, so the crystal may be unstable against one.", "The values with spin–orbit coupling rest on a further run, with no atom moved and the spins started along c. All the others leave it out. With Pa to Cm we haven't tested the coupling's effect on the formation energy against measurement, and it can differ much between functionals and between programs.", "The hull is built from a list of measured and predicted phases of these elements, in the same method. Most of those were relaxed by a learned potential and then loosely by DFT, which in a few left the potential's cell as it was.", "In our tests the cohesive energies of Th to Cm missed by up to 1 eV per atom.", "The density takes Pu's mass number as 244.", "A label such as P1 counts that element's sites, in the structure's order.", "A partly filled 5f shell has several states in r²SCAN, and a calculation can end in one that is up to 0.1 eV per atom above the lowest, with another gap and another ranking of the magnetic orders. An order of the 5f electrons can distort a crystal far more here than it really does: in our tests it strained a cubic one by 3.5%.", "The moments on plutonium are the spins alone, without the orbital moment, which opposes the spin and is usually as large or larger. The real moments on plutonium, and their order, may be quite different, or they may vanish.", "Plutonium has no stable isotope, so this crystal is radioactive.", "r²SCAN can choose the wrong magnetic order, or give one to a crystal that really has none."], "caution": "Some of these results are doubtful; see the notes after them.", "values": {"formation_energy_eV_per_atom": -2.536, "energy_above_hull_meV_per_atom": 0, "cohesive_energy_eV_per_atom": 5.53, "band_gap_eV": 1.64, "gap_is_direct": true, "least_direct_gap_eV": 1.64, "density_g_per_cm3": 4.19, "volume_Å3_per_atom": 13.06, "magnetic_order": "ferromagnetic", "kind_of_order_is_decided_in_this_method": false, "net_moment_μB_per_formula_unit": 4.0, "formation_energy_with_spin_orbit_eV_per_atom": -2.545, "band_gap_with_spin_orbit_eV": 1.63, "dimensions_of_bonding": 3, "is_polar": false, "nearest_neighbours_Å": {"P–O": 1.48, "Pu–O": 2.29}, "neighbours": {"Pu": "8 O at 2.29 to 2.35 Å [PuO₈ square antiprism]", "P1, P2, P3 and P4": "4 O at 1.48 to 1.61 Å", "O1, O2, O4, O5, O7, O9, O10 and O12": "1 P at 1.48 to 1.49 Å and 1 Pu at 2.29 to 2.35 Å", "O3, O8 and O11": "2 P at 1.58 to 1.60 Å (139 to 164° apart)", "O6": "2 P at 1.60 and 1.61 Å (130° apart)"}, "lowest_mixture_of_other_formulas": [{"formula": "PuP2O7", "space_group": "P2_12_12_1", "share_of_atoms": 0.588, "formation_energy_eV_per_atom": -2.738, "structure_is_by_analogy": true}, {"formula": "P2O5", "space_group": "Pnma", "share_of_atoms": 0.412, "formation_energy_eV_per_atom": -2.118, "structure_is_from": "the Materials Project"}], "energy_above_that_mixture_meV_per_atom": -53}, "structure": {"cell": {"a": 8.264, "b": 8.385, "c": 8.63, "alpha": 117.99, "beta": 118.33, "gamma": 90.44}, "sites": [["Pu", "2i", 0.2238, 0.2218, 0.4338], ["P", "2i", 0.0347, 0.4896, 0.7719], ["P", "2i", 0.2592, 0.7427, 0.2233], ["P", "2i", 0.2644, 0.0131, 0.7546], ["P", "2i", 0.4961, 0.7391, 0.7792], ["O", "2i", 0.0555, 0.3666, 0.2601], ["O", "2i", 0.086, 0.3652, 0.6224], ["O", "2i", 0.0919, 0.6421, 0.2178], ["O", "2i", 0.0926, 0.9749, 0.7614], ["O", "2i", 0.2198, 0.9163, 0.2263], ["O", "2i", 0.2256, 0.5916, 0.0007], ["O", "2i", 0.2538, 0.0782, 0.6183], ["O", "2i", 0.3332, 0.8278, 0.692], ["O", "2i", 0.3371, 0.2133, 0.2303], ["O", "2i", 0.3993, 0.5347, 0.6697], ["O", "2i", 0.444, 0.1632, 0.9846], ["O", "2i", 0.4494, 0.758, 0.3861]], "relaxed_in": "r²SCAN", "before_relaxation": {"source": "a guess, made by putting other elements into another crystal's structure, and relaxing or resizing it with learned potentials", "space_group": "C2/m", "cell": {"a": 11.792, "b": 13.062, "c": 8.332, "beta": 134.29}, "sites": [["Pu", "4g", 0, 0.2222, 0], ["P", "8j", 0.1189, 0.3865, 0.4722], ["P", "8j", 0.1414, 0.116, 0.7551], ["O", "4h", 0, 0.1465, 0.5], ["O", "4h", 0, 0.3866, 0.5], ["O", "4i", 0.1752, 0, 0.7397], ["O", "4i", 0.4018, 0, 0.617], ["O", "8j", 0.0583, 0.3155, 0.2885], ["O", "8j", 0.0899, 0.1224, 0.8738], ["O", "8j", 0.217, 0.1277, 0.3063], ["O", "8j", 0.2195, 0.3232, 0.1584]]}}, "notes_on_the_results": {"notes": ["The crystal's relaxation began in space group C2/m with 34 atoms in the primitive cell, and didn't keep that symmetry.", "Through its 8 O, Pu shares corners with 8 P. Through its 4 O, each P shares corners with 2 Pu and 2 P (P–O–P 130 to 164°).", "The formation energy is relative to distorted δ-Pu (not its usual form, antiferromagnetic in r²SCAN, unlike the real metal), black P (measured enthalpies usually start from red P or else from white P, which lies higher) and O₂ molecules.", "Another structure of this formula, one built by analogy with a form of UP₄O₁₂, in space group C2/m, lies 1 meV per atom above the crystal, which counts as a tie, and has nearly the same volume.", "The magnetic order is undecided, since the lowest states are too close to rank with confidence.", "The gap depends on the order: in r²SCAN and on the same k-points, another state, with opposed spins and no net moment, has a gap that is 0.13 eV wider.", "The band gap is direct, at the zone-boundary point k = (0, 0, 0.5). Both edges of the gap belong to the majority spin. r²SCAN puts the filled 5f levels of plutonium too high and the empty ones too low, so the real gap may be much wider than r²SCAN's, as it was by 1.5 to 2 eV in our tests of three dioxides. Here k is in the reciprocal axes of the conventional cell."]}, "run_times": {"relaxation_and_ground_state": ["The learned potential PET-OMat, first guess at the structure, which DFT may not use (34 atoms): 10 s on 4 vCPUs (AMD EPYC).", "r²SCAN single point, 23 runs (spin-polarised): from 24 s (34 atoms, 24 k-points, light settings) to 1.8 h (68 atoms, 60 k-points) on 16 vCPUs, summing to 2.7 h.", "r²SCAN relaxation, 3 runs (spin-polarised): from 5.9 min (34 atoms, 3×3×3 k-mesh, 14 steps) to 34 min (68 atoms, 12 k-points, 29 steps) on 16 vCPUs (Intel Xeon), summing to 49 min.", "r²SCAN single point with band energies, 3 runs (34 atoms, spin-polarised): from 98 s (3×3×3 k-mesh, bands at 18 k-points) to 13 min (5×5×5 k-mesh, bands at 119 k-points) on 16 vCPUs (Intel Xeon), summing to 18 min.", "r²SCAN+SOC single point with band energies (34 atoms, 3×3×3 k-mesh, bands at 18 k-points): 6.1 min on 16 vCPUs (AMD EPYC).", "Together these used 63 vCPU-hours."]}}